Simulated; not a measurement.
{"formula": "ScZrCuZn", "space_group": "F-43m", "property": "Bader charges", "method": {"name": "r²SCAN, with Bader's analysis of the density", "program": "our DFT code", "known_error": "In our tests on over 100 crystals, our DFT code's and VASP's mean charges of an element differed by 0.01 e in the median, and by about 0.3 e at most, in perchlorates, where our DFT code's match a calculation with all the electrons."}, "notes": ["A Bader charge is not an oxidation state: in a salt it's usually smaller, and in an alloy it also counts how the atoms share the space.", "Our own script averages the atoms' charges, and gives any maximum of the density on a bond between two like atoms of a non-metal or metalloid to those atoms.", "Electrons between the atoms, as in an electride, count as an atom's unless the density has a maximum there.", "The remaining notes are on the crystal's structure and ground state.", "r²SCAN can give a metal moments that are too large, or that the real one lacks, and can choose the wrong order."], "structure": {"cell": {"a": 6.579}, "sites": [["Sc", "4a", 0, 0, 0], ["Zr", "4b", 0.5, 0.5, 0.5], ["Cu", "4c", 0.25, 0.25, 0.25], ["Zn", "4d", 0.75, 0.75, 0.75]], "relaxed_in": "r²SCAN", "starting_structure": "a calculated one from the Alexandria database"}, "values": {"mean_charges_e": {"Sc": 1.47, "Zr": 1.13, "Cu": -1.35, "Zn": -1.25}, "mean_basin_volumes_Å3": {"Sc": 11.6, "Zr": 17.2, "Cu": 21.0, "Zn": 21.4}}, "ground_state": {"method": "r²SCAN", "program": "our DFT code", "energy_above_hull_meV_per_atom": 54, "magnetic_order": "ferromagnetic"}, "run_times": {"this_property": ["Our DFT code, r²SCAN single point with Bader charges (4 atoms, 3,456 k-points, spin-polarised): 62 s on 4 vCPUs (AMD EPYC)."]}}